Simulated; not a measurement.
{"property": "adsorption energy", "adsorbate": "HCOOH", "adsorbate_name": "formic acid", "adsorbate_formula": "CH2O2", "surface": "bare Pt(111)", "series": ["Adsorption of HCOOH on the close-packed faces of bare metals, changing the metal"], "definition": "The energy of the slab with one adsorbate, less those of the relaxed clean slab and the free adsorbate, so that a negative one means binding. It has no zero-point, thermal or spin–orbit term.", "method": "Plane-wave PAW DFT, with a dipole correction and Gaussian smearing of 0.2 eV, extrapolated to none. r²SCAN+rVV10 relaxed the slabs at a cutoff of 570 eV with a Γ-centred 3×3 mesh. rev-vdW-DF2 and vdW-DF2 each relaxed the lowest structure and its references again, with no search of its own (so a looser form may be lower in it) and with the slab scaled to its own lattice, at 510 eV (570 for vdW-DF2). The free adsorbate is in a box, at Γ with 0.01 eV of smearing. The DFT code's cutoffs are the middle of a smooth edge, and its single points have its search for lower electronic states. The slab's runs have no spin.", "slab": "The slab was cut from the bulk crystal, with 4 atomic layers. The lowest 2 are held at the bulk's places. Its cell has 64 Pt, and one adsorbate on one side, which is 0.94 per nm².", "search": "The learned potential PET-MAD with D3 and another learned potential proposed poses from 208 starts and 48 further moves. DFT took a few steps in 10 trials, and went on to relax 4. The search was for the whole molecule, and didn't look for its reactions, whose products may lie much lower. Starts were put in contact, so a barrier may lie between the gas and a structure here.", "known_errors": "Against 16 measured energies of NH₃ and small organic molecules on Cu, Ag, Au and Pt, r²SCAN+rVV10 failed our check. It missed them by 0.22 eV on average (31% of their mean), always binding too strongly, and changes between like cases by 0.22 eV (42%). The other methods' errors in the energies were 11% in rev-vdW-DF2, 34% in vdW-DF2 and 55% in RPBE (4 cases). Against the RPA on its own structures, on Cu, Ru, Mo and TiN, r²SCAN+rVV10 bound molecules more strongly by 0.42 eV on average (44%, in 38 cases), and atoms and radicals by 0.45 eV (12%, in 17). rev-vdW-DF2 did so by 21% and 13%. In 70 random cases, two searches that were at least as thorough as this one differed by over 0.05 eV in five (by up to 1.2 eV, or about 50%), and in a sixth only one of them found a minimum with the molecule whole. So a lower structure is missed in a few per cent or more. In 25 cases, 1.3 to 2 times the area moved the energy by 0.02 eV on average (1%), and 0.19 at most. On ten metallic faces two more held layers moved CO's and O's energies by 0.06 eV on average (2%), and by 0.13 at most.", "notes": ["The energies here count from the unsheared slab, with the crystal's own stacking."], "adsorption_energy_eV": {"r²SCAN+rVV10": -0.77, "rev-vdW-DF2": -0.59, "vdW-DF2": -0.41}, "agreement": "The 3 functionals agree on the sign. They span 0.36 eV, or 47% of r²SCAN+rVV10's value.", "log10_of_the_desorption_rate_per_s": {"about": "Only an estimate, which takes the binding energy for the barrier. Its prefactor of 1e16 per second is assumed, and could be off by two or three powers of ten. Each 0.1 eV of error in the energy is about another, and r²SCAN+rVV10 mostly binds too strongly, so the true rate is probably higher, and may lie outside the range. A reaction may come first.", "150 °C": {"r²SCAN+rVV10": 7, "range_over_the_functionals": [7, 11]}, "300 °C": {"r²SCAN+rVV10": 9, "range_over_the_functionals": [9, 12]}}, "in_r²SCAN+rVV10": {"geometry": {"about": "A bond here is a distance within 0.4 Å of the sum of two covalent radii, or 0.3 Å with H.", "binding": "1 of its O is bonded to 1 Pt of the surface.", "bonds_to_the_surface": {"adsorbate O (which had bonds to 1 C) to surface Pt": {"ang": [2.18], "bond_index_ICOBI": [0.22]}}, "height_of_its_lowest_O_over_the_outermost_Pt_ang": 2.25, "its_most_changed_bonds_free_and_adsorbed_ang": {"C–O": [[1.343, 1.295], [1.197, 1.229]], "O–H": [[0.97, 1.01]], "C–H": [[1.098, 1.094]]}, "largest_move_in_the_slab_but_for_H_ang": {"Pt": 0.09}, "shortest_distance_to_its_periodic_images_ang": 8.87}, "parts_of_the_energy_eV": {"straining_the_slab": 0.04, "straining_the_adsorbate": 0.14, "joining_the_two_in_those_shapes": -0.95}, "rVV10's_term_within_the_whole_eV": -0.26, "bader_charges_e": {"net_on_the_adsorbate's_atoms": 0.06, "at_its_closest_bonds_before_and_after": {"adsorbate O (which had bonds to 1 C)": [-1.21, -1.16], "surface Pt": [-0.05, 0.14]}}, "dipole_of_the_free_adsorbate_debye": 1.55, "work_function_clean_and_covered_eV": [5.82, 5.08], "d_band_centre_of_the_clean_site_from_the_fermi_level_eV": {"Pt": -2.36}, "vibrations": {"about": "Harmonic and unscaled. The slab is fixed. Modes against the surface are rough, and those under 100 cm⁻¹ aren't listed.", "free_per_cm": [3706, 3030, 1809, 1400, 1300, 1117, 1044, 693, 631], "adsorbed_per_cm": [3086, 2882, 1642, 1397, 1347, 1194, 1027, 690, 682, 248, 234, 155], "change_of_zero_point_energy_on_adsorption_eV": 0.0}, "structure": {"about": "In Å, from the slab's nearest atom, with z along the outward normal.", "cell_ang": [[11.102, 0.0, 0.0], [-5.551, 9.615, 0.0], [0.0, 0.0, 24.0]], "adsorbate": ["O -0.28 -1.87 2.88", "C -0.05 -0.61 3.03", "O 0.06 0.25 2.17", "H -0.40 -2.10 1.90", "H 0.05 -0.32 4.09"], "nearest_atoms_of_the_slab": ["Pt 0.00 0.00 0.00", "Pt -1.40 -2.42 -0.08", "Pt 1.41 -2.42 -0.09", "Pt 0.00 -4.80 -0.08", "Pt 1.40 2.43 -0.10", "Pt -1.40 2.43 -0.10", "Pt 2.80 0.01 -0.09", "Pt -2.80 0.00 -0.09", "Pt -2.77 -4.80 -0.08", "Pt -4.16 -2.40 -0.08"]}}, "as_the_other_functionals_relaxed_it": {"rev-vdW-DF2": {"lattice_longer_by_percent": 0.7, "bond_from_its_O_to_Pt_ang": 2.21}, "vdW-DF2": {"lattice_longer_by_percent": 4.9, "binding": "Its O is near enough to the surface's Pt for a long or partial bond.", "distance_from_its_O_to_Pt_ang": 2.44}}, "orbital_levels_from_the_vacuum_eV": {"about": "An empty level within 1.2 eV of the vacuum is left out.", "r²SCAN+rVV10": {"free_adsorbate": {"highest_filled": -7.23}}}, "runs_below": "They are those on the slab with its adsorbate, and any that ran out of memory. The references' had like inputs, and are left out with their warnings. The first steps were stopped after six on purpose, which the DFT code can call a failure.", "run_times": ["relaxations with a learned potential, and not DFT (69 atoms): 28 s on one shared H100.", "search for poses with the learned potential PET-MAD-S 1.6.0 and D3 (69 atoms): 941 s on 16 vCPUs (Intel Xeon).", "r²SCAN+rVV10 first steps from several poses in the DFT code, 3 runs (69 atoms): 729 to 1,558 s each on 8 vCPUs (AMD EPYC).", "r²SCAN+rVV10 relaxation, 4 runs (69 atoms): 238 to 2,146 s each on 8 vCPUs (AMD EPYC, Intel Xeon).", "r²SCAN+rVV10 forces at displaced structures, for vibrations, in the DFT code (69 atoms): 7,639 s on 8 vCPUs (Intel Xeon).", "r²SCAN+rVV10 single point, 2 runs (69 atoms): 745 to 1,403 s each on 8 vCPUs (Intel Xeon).", "rev-vdW-DF2 relaxation (69 atoms): 518 s on 8 vCPUs (Intel Xeon).", "rev-vdW-DF2 single point (69 atoms): 243 s on 8 vCPUs (Intel Xeon).", "vdW-DF2 relaxation (69 atoms): 522 s on 8 vCPUs (Intel Xeon).", "vdW-DF2 single point (69 atoms): 162 s on 8 vCPUs (Intel Xeon)."]}